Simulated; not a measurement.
{"formula": "La2MnO6", "space_group": "C2/c", "property": "refractive index and optical absorption", "method": {"name": "r²SCAN+U by independent particles, moved to HSE06's gap, without excitons, local fields, phonons or spin–orbit coupling", "program": "dft", "known_error": "We have no test on magnets, and in our tests on 54 other crystals with direct gaps over 1.2 eV, it missed the refractive index measured below the gap by 3% on average."}, "notes": ["HSE06 can hold up moments and open a false gap in a compound that is really a metal, as many with one d electron or a mixed valence are.", "The onsets share the error of HSE06's gap. In our tests on 44 magnetic insulators of 3d metals, HSE06 missed the measured gap, mostly an edge of absorption, by 0.7 eV on average, and was usually too wide.", "The remaining notes are on the crystal's structure and ground state.", "In our tests on oxides, the gap in r²SCAN with a U missed measured ones by 0.5 eV on average, and was about as often too wide as too narrow.", "r²SCAN+U can choose the wrong magnetic order, or give one to a crystal that really has none."], "caution": "Some of these results are doubtful; see the notes after them.", "values": {"refractive_index_at_long_wavelengths": 2.23, "electronic_permittivity": 4.98, "refractive_index_at_589_nm": 2.4, "refractive_index_at_589_nm_by_polarisation": {"at 4° from b": 2.3, "at 5° from c": 2.35, "nearly perpendicular to the bc plane": 2.53}, "birefringence_at_long_wavelengths": 0.09, "birefringence_at_589_nm": 0.224, "abbe_number": null, "onset_of_direct_absorption_at_1_per_μm_eV": 2.11, "onset_above_band_gap_eV": 0.23, "onset_of_direct_absorption_at_10_per_μm_eV": 3.04, "direct_absorption_at_589_nm_per_μm": 0.91, "efficiency_of_an_ideal_solar_cell_0.5_μm_thick_by_direct_absorption_percent": 15.2}, "structure": {"cell": {"a": 14.524, "b": 4.365, "c": 8.439, "beta": 107.08}, "sites": [["La", "8f", 0.1689, 0.0073, 0.0844], ["Mn", "4e", 0, 0.4609, 0.25], ["O", "8f", 0.0012, 0.2366, 0.4067], ["O", "8f", 0.096, 0.3225, 0.7965], ["O", "8f", 0.2439, 0.4818, 0.622]], "relaxed_in": "r²SCAN+U (U = 1.7 eV on Mn)", "starting_structure": "a guess, made by putting other elements into another crystal's structure, and relaxing or resizing it with learned potentials"}, "ground_state": {"method": "r²SCAN+U", "program": "dft", "energy_above_hull_meV_per_atom": 87, "magnetic_order": "antiferromagnetic", "kind_of_order_is_decided_in_this_method": false}, "notes_on_the_results": {"notes": ["Every transition is moved up by 1.31 eV, which makes the least direct gap 1.88 eV, as in HSE06. That is also its band gap.", "The transition across r²SCAN+U's least direct gap is forbidden or nearly so: its Kane energy 2|p|²/m is under 0.01 eV. No transition at that point up to 3.0 eV higher has a mean Kane energy of 1 eV.", "Some polarisation reaches 1 per μm at 2.04 eV, but from 2.22 to 2.42 eV none does, and only at 2.46 eV do they all. The first polarisation lies nearly perpendicular to the bc plane and the last at 7° from b, 86° apart. In between, the strongest absorption falls back to 0.01 per μm, at 2.34 eV.", "Up to 9 eV, the mean ε₂, smoothed by 0.1 eV, has peaks of 2.3 at 3.3 eV, 3.9 at 5.2 eV, 4.8 at 7.1 eV and 5.1 at 7.8 eV.", "Light of 589 nm lies above the direct gap, so the index there is the real part of a complex one, which we haven't tested and which can change fast with the wavelength. The mean index rises by 0.1094 from 656 to 486 nm, for an Abbe number of 12.8, which doesn't count, since the crystal absorbs at or near those wavelengths.", "Sunlight (AM1.5G) offers 17.4 mA/cm² above the band gap of 1.88 eV, of which a film 500 nm thick on a mirror, with no reflection at its front, absorbs 10.6. With only the radiative loss of a perfect absorber with that gap, a film's efficiency would be 15.2%. That is as uncertain as the absorption near the edge.", "The shift exceeds the gap that it corrects, so the strength of the absorption near the edge is uncertain. Where that absorption is strong, the index is uncertain too, even at long wavelengths. In a magnet one shift for all transitions is crude, and those within an ion's own shell, which colour many such crystals, are missing. r²SCAN+U misplaces the f levels of La, so the transitions from or to them are unreliable.", "A weaker band lies below the main absorption, and the onset at 1 per μm may be either's.", "The remaining notes are on the crystal's structure and ground state.", "The magnetic order is undecided, since the lowest states are too close to rank with confidence.", "The gap depends on the order: in r²SCAN+U and on the same k-points, another state, with a net moment of 1.0 μB per formula unit, has a gap that is 0.41 eV narrower."]}, "run_times": {"this_property": ["HSE06 single point with band energies (36 atoms, 18 k-points, bands at 6 k-points, spin-polarised): 59 s on 32 vCPUs (AMD EPYC).", "r²SCAN+U single point with independent-particle optics (36 atoms, 72 k-points, 36-point k-mesh for the optics, 371 bands, k·p interpolation between the k-points, spin-polarised): 2.5 min on 16 vCPUs (AMD EPYC).", "r²SCAN+U single point with independent-particle optics (36 atoms, 72 k-points, 1 k-point for the optics, 163 empty bands, spin-polarised): 82 s on 16 vCPUs (AMD EPYC).", "Together these used 94 vCPU-minutes."]}}